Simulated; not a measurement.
{"formula": "RbClO3", "space_group": "R3m", "property": "relaxed structure and ground state", "method": {"name": "r²SCAN0", "program": "dft", "in_general": "The crystal is relaxed with density functional theory in a plane-wave PAW code, using r²SCAN0, a hybrid of r²SCAN with a quarter of exact exchange, with spin. DFT starts from a learned potential's guess (PET-MAD or PET-OMat) where that lies near the starting structure, and from the starting structure too where the guess goes far. A few collinear magnetic orders are tried wherever a moment survives, and the relaxation keeps the starting symmetry unless such an order lowers it. All this is at 0 K, for perfectly ordered crystals, without zero-point energy, spin–orbit coupling, a Hubbard U or long-range dispersion forces. Here r²SCAN relaxes each crystal first and searches its magnetic orders. r²SCAN0 then relaxes it again on a coarser k-mesh, and its energy is corrected to the usual mesh by the change that r²SCAN shows between the two. In HSE06, where we tested it, that leaves an error of about 2 meV per atom in an insulator, and up to 20 in a metal. Where both functionals give a crystal no moments and a gap of over 0.15 eV, and r²SCAN shows that the coarser mesh displaces its structure, that is corrected in the same way."}, "values": {"volume_Å3_per_atom": 17.16, "density_g_per_cm3": 3.27, "formation_energy_eV_per_atom": -0.755, "band_gap_eV": 8.16, "least_direct_gap_eV": 8.16, "magnetic_order": "none"}, "structure": {"cell": {"a": 6.067, "c": 8.073}, "sites": [["Rb", "3a", 0, 0, 0], ["Cl", "3a", 0, 0, 0.468], ["O", "9b", 0.1296, 0.8704, 0.3984]], "relaxed_in": "r²SCAN0", "starting_structure": "a measured one from the Crystallography Open Database", "before_relaxation": {"space_group": "R3m", "cell": {"a": 6.092, "c": 8.173}, "sites": [["Rb", "3a", 0, 0, 0], ["Cl", "3a", 0, 0, 0.4668], ["O", "9b", 0.1296, 0.8704, 0.3981]]}}, "measured": ["Measured at an unlisted temperature: a = 6.092 Å and c = 8.173 Å (Brunton, Materials Research Bulletin 8, 791, 1973; COD 1524107). The relaxed volume is 2.0% smaller. In the measured cell, the relaxed fractional coordinates put every atom within 0.01 Å of its measured place."], "notes_on_the_results": {"notes": ["Relaxed RbClO₃: space group R3m, 5 atoms in the primitive cell, 17.16 Å³ per atom, 3.27 g/cm³", "Neighbours: Rb has 12 O (3 at 3.05, 6 at 3.10 and 3 at 3.49 Å) [distorted RbO₁₂ cuboctahedron]. Cl has 3 O at 1.47 Å. O has 1 Cl at 1.47 Å and 4 Rb (1 at 3.05, 2 at 3.10 and 1 at 3.49 Å). The shortest Rb–Cl distance is 3.67 Å.", "Formation energy: −0.755 eV per atom, from bcc Rb (space group Im-3m), Cl₂ molecules and O₂ molecules.", "Magnetism: no moments.", "r²SCAN had relaxed the crystal to 17.30 Å³ per atom.", "Band gap (r²SCAN0): 8.16 eV, direct, at the zone-boundary point k = (0, 0, 1.5). On this structure r²SCAN's gap is 5.88 eV, and direct. Here k is in the reciprocal axes of the conventional cell."]}, "run_times": {"this_calculation": ["r²SCAN single point, 4 runs (5 atoms): from 4 s (32 k-points) to 8 s (500 k-points) on 4 vCPUs (Intel Xeon), summing to 25 s.", "r²SCAN relaxation (5 atoms, 108 k-points, 5 steps): 6 s on 4 vCPUs (Intel Xeon).", "r²SCAN0 relaxation (5 atoms, 32 k-points, 6 steps): 14 s on 16 vCPUs (Intel Xeon).", "r²SCAN single point with band energies, 2 runs (5 atoms, 108 k-points): 4 s (bands at 3 k-points) and 8 s (bands at 101 k-points) on 4 vCPUs (Intel Xeon).", "r²SCAN0 single point (5 atoms, 54 k-points): 5 s on 16 vCPUs (AMD EPYC).", "Together these used 7.9 vCPU-minutes."]}}